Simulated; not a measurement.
{"formula": "CaHgBr2", "space_group": "R-3m", "property": "Bader charges", "method": {"name": "r²SCAN+rVV10, with Bader's analysis of the density", "program": "our DFT code", "known_error": "In our tests on over 100 crystals, our DFT code's and VASP's mean charges of an element differed by 0.01 e in the median, and by about 0.3 e at most, in perchlorates, where our DFT code's match a calculation with all the electrons."}, "notes": ["A Bader charge is not an oxidation state: in a salt it's usually smaller, and in an alloy it also counts how the atoms share the space.", "Our own script averages the atoms' charges, and gives any maximum of the density on a bond between two like atoms of a non-metal or metalloid to those atoms.", "The values leave out spin–orbit coupling.", "The remaining notes are on the crystal's structure and ground state.", "The gap of a halide in r²SCAN+rVV10 is typically 25 to 35% too narrow, by our tests.", "With spin–orbit coupling a gap in r²SCAN+rVV10 is usually too narrow, so it needn't be nearer the real one than the gap without."], "values": {"mean_charges_e": {"Ca": 1.55, "Hg": 0.01, "Br": -0.78}, "mean_basin_volumes_Å3": {"Ca": 13.5, "Hg": 45.6, "Br": 39.0}}, "structure": {"cell": {"a": 4.152, "c": 27.581}, "sites": [["Ca", "3a", 0, 0, 0], ["Hg", "3b", 0, 0, 0.5], ["Br", "6c", 0, 0, 0.2755]], "relaxed_in": "r²SCAN+rVV10", "starting_structure": "a calculated one from the Alexandria database"}, "ground_state": {"method": "r²SCAN+rVV10", "program": "our DFT code", "energy_above_hull_meV_per_atom": 98, "magnetic_order": "none"}, "notes_on_the_results": {"notes": ["The remaining notes are on the crystal's structure and ground state.", "The crystal's relaxation began in space group C2/m with 4 atoms in the primitive cell, and ended within 0.03 Å of the higher symmetry of space group R-3m."]}, "run_times": {"this_property": ["Our DFT code, r²SCAN+rVV10 single point with Bader charges (4 atoms, 288 k-points): 21 s on 4 vCPUs (Intel Xeon)."]}}